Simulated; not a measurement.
{"what": "The passage of one Sn atom through monolayer 1H-MoTe₂ with O in place of one Te of the upper face.", "series": ["Metals through monolayer 1H-MoTe₂ with O in place of one Te of the upper face (the metal changes)", "Sn through openings in monolayer 1H-MoTe₂ (the opening changes)", "Sn through sheets with O in place of one chalcogen of the upper face (the sheet changes)"], "method": "Plane-wave PAW DFT in our DFT code, with a smooth cutoff about 540 eV, Gaussian smearing of 0.01 eV, a dipole correction and a search for lower electronic states at each minimum and top. Structures, and every value that names no other method, are from r²SCAN+rVV10 on Γ alone, at its own lattice constant. The values of HSE06+rVV10, rev-vdW-DF2, RPBE are single points at those structures, and not their own minima or saddles. HSE06's rVV10 has our DFT code's own fitted damping. RPBE has no dispersion. Each value under energies includes the change that r²SCAN+rVV10 gave on a Γ-centred 3×3 k-mesh. The periodic cell is neutral, with one guest, and the sheet free-standing, with no substrate, metal film or field. Energies are static, with no zero-point or thermal terms, and with collinear spin and no spin–orbit coupling.", "search": "The learned potential PET-MAD-S 1.6 proposed the structures: it dropped the atom on up to ten spots of each face (or of one, where they're alike) and put it at 16 random places in the sheet, all within 2.6 Å of the defect's middle, and relaxed 14 ways through, of which 2 had their minima relaxed in DFT. The minima and tops given here were then relaxed in r²SCAN+rVV10, with every atom free and the cell fixed, the tops by a climbing elastic band. The atom was also dropped into the widest channel in r²SCAN+rVV10 itself. The path is the lowest over all those hops, which may be joined through copies by symmetry. Hops that looked far lower than the highest weren't climbed. No path was tried on which the atom stays behind in place of one of the sheet's, so a lower route may exist. The landings and the path were chosen on the coarser k-mesh. In choosing the deepest minimum, one more within 0.15 eV of the lowest was also compared on the finer one.", "lab_check": "The barriers are unchecked, as we found no measured one for a metal's passage through a known opening. Against related measurements, mostly on supported sheets or bulk crystals, r²SCAN+rVV10 missed two of our marks. Taking a top under the free atom's energy plus 0.3 eV as passable, it gave 4 of 5 reported outcomes (3 of them inferred with DFT's help), but not the only one that was blocked, Au at bilayer silica. For K on graphene it gave a binding 46% (0.46 eV) stronger, and a height just over 7% lower, than those on graphite, against marks of 25% and 7%. It met our marks on 6 bond lengths in graphene's holes (1.2% off on average; 4 are EXAFS fits of N-doped carbon powders) and on adatoms' sites and magnetism (5 of 6 right, but not Co's site).", "known_errors": "The search can miss a lower path or minimum. A second one, with other random starts and twice the effort, moved 5 of 58 random cases' barriers by over 0.1 eV: one down by 0.4 eV (53%), and four up by 8 to 14%. Another learned potential led DFT to a barrier over 0.1 eV lower in 2 of 27 (by 4 to 5%), and to such a deeper minimum in 1 of 28 (by 7% of its binding). Cells about twice as large moved 10 barriers by 0.05 eV on average (1.5% of their mean, but 45% of the smallest), and their binding energies by up to 7%, though the cases that depend most on the k-mesh weren't among them. In 4 cases VASP, on the same structures, differed by up to 0.02 eV in the barrier (at most 8%) and up to 0.13 eV in the binding energy (29% of that one).", "definitions": "A minimum counts if the guest has pulled none of the sheet's atoms from its place and lies within 3.4 Å of the defect's axis, or else only where no other was found. A landing is the lowest such one that an atom dropped from that side relaxed into, which can lie within the sheet, or at which the proposed paths stopped at over 2.3 Å from the middle on that side, if the way from there has the same top. A barrier is the path's top over that landing, so it leaves out the energy to get away again afterwards. The binding energy is the free atom's and the empty sheet's, less that of the deepest minimum that counts, which needn't lie on the path. A height is over the sheet's middle plane, as that lies about the atom. The solid metal is β-Sn.", "empty_sheet": {"cell": "Mo21O1Te41", "unstrained_lattice_constant_A": 3.54, "faces_are_alike": false, "widest_straight_channel_radius_to_the_nuclei_A": 1.92, "cell_moment_muB": {"r²SCAN+rVV10": 0.0, "HSE06+rVV10": 0.0, "rev-vdW-DF2": 0.0, "RPBE": 0.0}, "highest_filled_and_lowest_empty_level_from_the_upper_vacuum_eV": {"r²SCAN+rVV10": [-5.13, -4.0], "HSE06+rVV10": [-5.37, -3.89]}, "about": "This is the lowest form that was found from starts near the plain cut. One whose atoms have hopped to other sites could be lower.", "largest_move_as_the_opening_relaxed_A": 0.35}, "free_atom_moment_muB": {"r²SCAN+rVV10": 2.0, "HSE06+rVV10": 2.0, "rev-vdW-DF2": 2.0, "RPBE": 2.0}, "outcome": "On the way from below the atom meets a trap, out of which it has to climb about 2.3 eV in r²SCAN+rVV10, more than the barrier from that side. In r²SCAN+rVV10 the cell's moment is 2 μB at the upper landing and 0 at the top, so the barrier assumes that the spin changes freely on the way.", "energies": {"barrier_from_above_eV": {"r²SCAN+rVV10": 2.45, "HSE06+rVV10": 2.73, "rev-vdW-DF2": 2.32, "RPBE": 1.78}, "barrier_from_below_eV": {"r²SCAN+rVV10": 2.01, "HSE06+rVV10": 2.02, "rev-vdW-DF2": 1.94, "RPBE": 1.76}, "binding_energy_eV": {"r²SCAN+rVV10": 1.66, "HSE06+rVV10": 1.96, "rev-vdW-DF2": 1.56, "RPBE": 0.72}, "top_over_the_free_atom_eV": {"r²SCAN+rVV10": 0.79, "HSE06+rVV10": 0.77, "rev-vdW-DF2": 0.75, "RPBE": 1.06}, "deepest_minimum_over_the_solid_metal_eV": {"r²SCAN+rVV10": 1.73}, "top_over_the_solid_metal_eV": {"r²SCAN+rVV10": 4.18}, "deepest_minimum_over_an_adatom_on_the_perfect_sheet_eV": {"r²SCAN+rVV10": -0.46, "HSE06+rVV10": -0.73, "rev-vdW-DF2": -0.39, "RPBE": -0.02}, "top_over_an_adatom_on_the_perfect_sheet_eV": {"r²SCAN+rVV10": 1.99, "HSE06+rVV10": 2.0, "rev-vdW-DF2": 1.93, "RPBE": 1.75}}, "agreement": {"barrier_from_above": "The 4 functionals span 0.95 eV (39% of r²SCAN+rVV10's value), and agree on the sign.", "binding_energy": "The 4 functionals span 1.24 eV (75% of r²SCAN+rVV10's value), and agree on the sign.", "top_over_the_free_atom": "The 4 functionals span 0.31 eV (39% of r²SCAN+rVV10's value), and agree on the sign."}, "rates": {"about": "log₁₀ of the passages a second of an atom at the upper landing, by Arrhenius's law with an assumed, and not calculated, attempt frequency of 10¹³ per second. It leaves out getting away on the far side, and the atom's leaving by easier ways.", "at_100_C": {"r²SCAN+rVV10": -20.1, "HSE06+rVV10": -23.9, "rev-vdW-DF2": -18.3, "RPBE": -11.0, "spread_in_decades": 12.8}, "at_400_C": {"r²SCAN+rVV10": -5.3, "HSE06+rVV10": -7.4, "rev-vdW-DF2": -4.4, "RPBE": -0.3, "spread_in_decades": 7.1}}, "landing_from_above": {"height_A": 3.01, "nearest_neighbours_A": {"O": [2.14], "Mo": [3.07]}, "guest_hirshfeld_moment_muB": 0.34, "guest_bader_charge_e": 0.76, "largest_move_of_a_sheet_atom_A": 0.19, "cell_moment_muB": {"r²SCAN+rVV10": 2.0, "HSE06+rVV10": 2.0, "rev-vdW-DF2": 2.0, "RPBE": 2.0}, "highest_filled_and_lowest_empty_level_from_the_upper_vacuum_eV": {"r²SCAN+rVV10": [-4.17, -3.83], "HSE06+rVV10": [-4.27, -3.74]}}, "landing_from_below": {"height_A": -4.53, "nearest_neighbours_A": {"Te": [2.83]}, "guest_hirshfeld_moment_muB": 1.35, "guest_bader_charge_e": 0.15, "largest_move_of_a_sheet_atom_A": 0.1, "cell_moment_muB": {"r²SCAN+rVV10": 2.0, "HSE06+rVV10": 2.0, "rev-vdW-DF2": 2.0, "RPBE": 2.0}, "highest_filled_and_lowest_empty_level_from_the_upper_vacuum_eV": {"r²SCAN+rVV10": [-4.63, -4.03], "HSE06+rVV10": [-4.82, -3.94]}}, "top_of_the_path": {"height_A": -1.74, "nearest_neighbours_A": {"Te": [2.6], "Mo": [2.82, 2.97, 3.06]}, "guest_hirshfeld_moment_muB": 0.01, "guest_bader_charge_e": 0.35, "sheet_bonds_opened": ["Mo–O from 2.06 to 3.91 Å", "Mo–Te from 2.74 to 4.91 Å", "Mo–Te from 2.74 to 4.90 Å", "Mo–Te from 2.74 to 4.84 Å"], "sheet_bonds_made": ["Mo–Te from 4.63 to 3.09 Å"], "largest_move_of_a_sheet_atom_A": 2.19, "cell_moment_muB": {"r²SCAN+rVV10": 0.0, "HSE06+rVV10": 0.0, "rev-vdW-DF2": 0.0, "RPBE": 0.0}, "highest_filled_and_lowest_empty_level_from_the_upper_vacuum_eV": {"r²SCAN+rVV10": [-4.81, -4.53], "HSE06+rVV10": [-5.09, -4.47]}, "energy_of_bending_the_sheet_alone_eV": 6.64}, "path": {"about": "From above to below, in r²SCAN+rVV10, without the finer mesh. Energies count from the landing from above, and the images' include the smearing's entropy.", "steps": [{"minimum_eV": 0.0, "height_A": 3.01, "nearest_neighbours_A": {"O": [2.14], "Mo": [3.07]}}, {"hop": "climbed", "top_eV": 1.87, "images_height_A": [3.01, 2.62, 2.76, 2.68, 2.69, 2.29, 1.29, 0.41, 0.05], "images_eV": [0.0, 0.3, 0.82, 1.35, 1.28, 1.35, 1.87, 0.82, 0.57], "images_cell_moment_muB": [2.0, 0.0, 0.0, 0.0, 0.0, 0.0, 0.0, 0.0, 0.0], "its_dips_relaxed": [{"minimum_eV": 1.25, "height_A": 2.69, "nearest_neighbours_A": {"O": [2.01]}}]}, {"minimum_eV": 0.57, "height_A": 0.05, "nearest_neighbours_A": {"O": [2.07], "Mo": [2.6, 2.73], "Te": [2.77]}}, {"hop": "climbed", "top_eV": 2.27, "images_height_A": [0.05, -0.22, -0.43, -0.93, -1.25, -1.59], "images_eV": [0.57, 0.8, 1.7, 2.02, 2.27, 2.14], "images_cell_moment_muB": [0.0, 0.0, 0.0, 0.0, 0.0, 0.0]}, {"minimum_eV": 2.14, "height_A": -1.59, "nearest_neighbours_A": {"Te": [2.62], "Mo": [3.0, 3.01, 3.09]}}, {"hop": "climbed", "top_eV": 2.48, "images_height_A": [-1.59, -1.74, -1.91, -1.97, -2.06], "images_eV": [2.14, 2.48, 1.89, 0.86, 0.19], "images_cell_moment_muB": [0.0, 0.0, 0.0, 2.0, 2.0]}, {"minimum_eV": 0.19, "height_A": -2.06, "nearest_neighbours_A": {"Te": [2.56], "Mo": [2.83, 2.83, 2.84]}}, {"hop": "climbed", "top_eV": 1.99, "images_height_A": [-2.06, -2.18, -3.03, -3.86, -4.38, -4.09, -4.33, -4.19, -4.54], "images_eV": [0.19, 0.5, 1.71, 1.99, 1.82, 1.1, 0.51, 0.57, 0.49], "images_cell_moment_muB": [2.0, 2.0, 2.0, 2.0, 2.0, 2.0, 2.0, 2.0, 2.0], "its_dips_relaxed": [{"minimum_eV": 0.49, "height_A": -4.53, "nearest_neighbours_A": {"Te": [2.83]}}]}, {"minimum_eV": 0.49, "height_A": -4.54, "nearest_neighbours_A": {"Te": [2.83]}}, {"hop": "climbed", "top_eV": 1.88, "images_height_A": [-4.54, -4.23, -4.11, -4.56, -4.83, -4.35, -4.06, -4.21, -4.03], "images_eV": [0.49, 0.55, 1.49, 1.74, 1.88, 1.82, 1.19, 0.55, 0.58], "images_cell_moment_muB": [2.0, 2.0, 2.0, 2.0, 2.0, 2.0, 2.0, 2.0, 2.0]}, {"minimum_eV": 0.58, "height_A": -4.03, "nearest_neighbours_A": {"Te": [2.93, 2.93]}}, {"hop": "climbed", "top_eV": 0.59, "images_height_A": [-4.03, -4.09, -4.31, -4.47, -4.53], "images_eV": [0.58, 0.59, 0.54, 0.5, 0.49], "images_cell_moment_muB": [2.0, 2.0, 2.0, 2.0, 2.0]}, {"minimum_eV": 0.49, "height_A": -4.53, "nearest_neighbours_A": {"Te": [2.83]}}], "crosses_this_far_from_the_axis_A": 1.3, "higher_paths_tops_eV": [2.63]}, "structures": {"about": "Cartesian positions in Å, from r²SCAN+rVV10, of the guest and of 24 of the sheet's atoms about its way.", "cell": [[15.928, 3.065, 0.0], [-10.619, 12.261, 0.0], [0.0, 0.0, 18.0]], "empty": ["Mo -1.58 0.92 -0.10", "O 0.00 0.00 0.85", "Te 0.00 0.00 -2.14", "Mo -3.54 4.06 0.02", "Te -1.72 2.95 1.76", "Te -1.78 3.04 -1.80", "Mo 3.52 -2.03 -0.02", "Mo 1.58 0.91 -0.10", "Te 3.41 0.01 1.76", "Te 3.52 0.02 -1.80", "Mo 0.00 4.06 -0.02", "Te 1.72 2.94 1.76", "Te 1.78 3.03 -1.80", "Mo 3.54 4.05 0.02", "Mo -1.74 -5.09 0.02", "Mo -3.52 -2.03 -0.02", "Te -1.69 -2.96 1.76", "Te -1.75 -3.06 -1.80", "Mo -5.28 1.04 0.02", "Te -3.40 0.02 1.76", "Te -3.52 0.02 -1.80", "Mo 0.00 -1.82 -0.10", "Te 1.69 -2.96 1.76", "Te 1.74 -3.06 -1.80"], "landing_from_above": ["Sn -0.61 0.36 2.88", "Mo -1.49 0.87 -0.01", "O 0.15 -0.09 0.93", "Te 0.04 -0.02 -2.08", "Mo -3.63 4.14 0.02", "Te -1.77 3.03 1.76", "Te -1.81 3.02 -1.71", "Mo 3.53 -2.03 -0.04", "Mo 1.69 0.91 -0.10", "Te 3.47 -0.01 1.76", "Te 3.57 0.01 -1.84", "Mo 0.02 4.06 0.01", "Te 1.72 2.92 1.78", "Te 1.76 3.04 -1.80", "Mo 3.52 4.04 0.01", "Mo -1.74 -5.08 0.01", "Mo -3.50 -2.05 0.01", "Te -1.67 -2.96 1.78", "Te -1.75 -3.05 -1.81", "Mo -5.40 1.08 0.03", "Te -3.49 0.02 1.76", "Te -3.52 0.07 -1.70", "Mo 0.05 -1.92 -0.10", "Te 1.73 -2.99 1.75", "Te 1.77 -3.09 -1.83"], "landing_from_below": ["Sn -3.42 0.06 -4.52", "Mo -1.53 0.94 -0.08", "O 0.02 0.00 0.86", "Te 0.00 0.00 -2.15", "Mo -3.54 4.04 0.02", "Te -1.72 2.96 1.78", "Te -1.77 3.04 -1.81", "Mo 3.52 -2.03 -0.02", "Mo 1.60 0.90 -0.10", "Te 3.42 0.01 1.76", "Te 3.53 0.02 -1.81", "Mo -0.01 4.07 -0.01", "Te 1.72 2.94 1.75", "Te 1.78 3.04 -1.79", "Mo 3.54 4.06 0.02", "Mo -1.73 -5.08 0.02", "Mo -3.52 -2.08 0.00", "Te -1.68 -2.97 1.78", "Te -1.75 -3.06 -1.81", "Mo -5.33 1.07 0.04", "Te -3.41 0.02 1.74", "Te -3.52 0.02 -1.70", "Mo -0.01 -1.82 -0.10", "Te 1.69 -2.96 1.75", "Te 1.74 -3.06 -1.80"], "top_of_the_path": ["Sn -0.60 0.25 -1.78", "Mo -2.71 1.52 -0.42", "O 0.41 -0.25 1.15", "Te -0.13 0.07 -4.33", "Mo -3.41 4.31 0.02", "Te -1.77 3.01 1.73", "Te -1.70 3.43 -2.00", "Mo 3.49 -2.03 0.09", "Mo 1.74 0.62 0.17", "Te 3.57 -0.04 1.97", "Te 3.48 -0.06 -1.77", "Mo -0.03 4.11 0.03", "Te 1.66 2.88 1.82", "Te 1.72 2.83 -1.64", "Mo 3.49 4.03 0.09", "Mo -1.74 -5.03 0.08", "Mo -3.47 -1.93 -0.04", "Te -1.66 -2.88 1.80", "Te -1.60 -2.99 -1.74", "Mo -5.43 0.76 -0.01", "Te -3.48 0.06 1.75", "Te -3.83 -0.20 -2.12", "Mo 0.25 -1.92 0.06", "Te 1.79 -3.09 1.92", "Te 1.82 -3.04 -1.78"]}, "run_times": ["relaxation with r²SCAN+rVV10 in our DFT code (3 atoms): 9 s on 8 vCPUs (AMD EPYC).", "starting structures, relaxed by the learned potential PET-MAD-S 1.6 (63 atoms): 37 s on 4 vCPUs (AMD EPYC).", "r²SCAN+rVV10 relaxations in our DFT code, with searches for lower electronic states, 21 runs (63 to 64 atoms): 151 to 3,071 s each on 16 vCPUs (AMD EPYC, Intel Xeon).", "a search for resting places and paths, by the learned potential PET-MAD-S 1.6 (64 atoms): 1,250 s on 8 vCPUs (AMD EPYC).", "r²SCAN+rVV10 climbing elastic band in our DFT code, with a search for lower electronic states at its top, 9 runs (64 atoms): 1,056 to 5,767 s each on 16 vCPUs (AMD EPYC, Intel Xeon).", "single points in our DFT code, with searches for lower electronic states, by r²SCAN+rVV10, rev-vdW-DF2, RPBE, 6 runs (1 to 64 atoms): 248 to 3,792 s each on 16 vCPUs (AMD EPYC, Intel Xeon, Intel Xeon Platinum 8488C).", "HSE06+rVV10 single point in our DFT code, started from r²SCAN+rVV10's, with searches for lower electronic states, 3 runs (64 atoms): 87 to 96 s each on one H100.", "single points in our DFT code, with searches for lower electronic states, by r²SCAN+rVV10 (63 atoms): 1,841 s on 16 vCPUs (Intel Xeon).", "HSE06+rVV10 single point in our DFT code, started from r²SCAN+rVV10's, with searches for lower electronic states, 2 runs (1 to 63 atoms): 38 to 50 s each on one H200.", "r²SCAN+rVV10 relaxation of the solid metal in our DFT code (2 atoms): 47 s on 8 vCPUs (AMD EPYC)."]}